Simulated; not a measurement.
{"formula": "C15H17Cl2NO", "space_group": "Cc", "property": "effective masses", "method": {"name": "r²SCAN+rVV10 without spin–orbit coupling or phonons, as the bare bands' conductivity masses, averaged over each edge's carriers at 300 K", "program": "The DFT code and BoltzTraP2 26.3.1"}, "notes": ["A carrier's mass is the harmonic mean over directions.", "The distance to the next band is the least at one k-point, among the states within 0.1 eV of the edge.", "A density-of-states mass gives the effective density of states at 300 K, and can lie under the conductivity mass where a band isn't parabolic.", "Values are capped at 50 mₑ. A heavier mass is only rough, and the interpolation's noise can make it far too light.", "Coordinates of k are in the reciprocal axes of the conventional cell.", "The remaining notes are on the crystal's structure and ground state.", "In a crystal of molecules, the gap in r²SCAN+rVV10 was typically 35 to 45% narrower than by G₀W₀ in our tests."], "caution": "Some of these results are doubtful; see the notes after them.", "structure": {"cell": {"a": 15.398, "b": 13.249, "c": 6.534, "beta": 92}, "sites": [["C", "4a", 0, 0.0715, 0], ["C", "4a", -0.0007, 0.3663, 0.4708], ["C", "4a", 0.0551, 0.1901, 0.2544], ["C", "4a", 0.0672, 0.13, 0.0826], ["C", "4a", 0.0957, 0.354, 0.438], ["C", "4a", 0.1263, 0.2568, 0.3393], ["C", "4a", 0.1368, 0.3579, 0.2334], ["C", "4a", 0.1867, 0.1594, 0.6218], ["C", "4a", 0.2542, 0.1506, 0.2979], ["C", "4a", 0.2727, 0.1279, 0.7231], ["C", "4a", 0.3391, 0.1225, 0.4077], ["C", "4a", 0.4064, 0.3664, 0.7595], ["C", "4a", 0.4193, 0.4264, 0.5888], ["C", "4a", 0.4605, 0.2371, 0.0204], ["C", "4a", 0.4738, 0.3079, 0.8445], ["H", "4a", 0.0103, 0.0255, 0.866], ["H", "4a", 0.1293, 0.1306, 0.0099], ["H", "4a", 0.1392, 0.3812, 0.5601], ["H", "4a", 0.1454, 0.0921, 0.5941], ["H", "4a", 0.1525, 0.2103, 0.7235], ["H", "4a", 0.2201, 0.0804, 0.2534], ["H", "4a", 0.2629, 0.0823, 0.8597], ["H", "4a", 0.2667, 0.1934, 0.159], ["H", "4a", 0.3099, 0.1958, 0.7659], ["H", "4a", 0.3431, 0.3646, 0.8275], ["H", "4a", 0.3767, 0.0723, 0.3124], ["H", "4a", 0.3661, 0.4709, 0.524], ["H", "4a", 0.3769, 0.1907, 0.446], ["H", "4a", 0.3913, 0.2311, 0.0496], ["H", "4a", 0.4659, 0.1026, 0.8342], ["H", "4a", 0.4918, 0.2665, 0.1616], ["H", "4a", 0.4901, 0.08, 0.0949], ["O", "4a", 0.3226, 0.0677, 0.5903], ["N", "4a", 0.2034, 0.2132, 0.4324], ["Cl", "4a", 0.0732, 0.3838, 0.0096], ["Cl", "4a", 0.241, 0.4115, 0.2196]], "relaxed_in": "r²SCAN+rVV10", "starting_structure": "a measured one from the Crystallography Open Database"}, "values": {"electron_mass_mₑ": 2.2, "electron_masses_by_direction_mₑ": {"at 5° from the normal to the bc plane": 1.7, "at 5° from c": 2.6, "along b": 2.6}, "electron_density_of_states_mass_mₑ": 2.1, "effective_density_of_conduction_states_at_300_K_per_cm3": 7.5e+19, "conduction_bottom_at": "Γ", "distance_to_the_next_conduction_band_eV": 0.29, "hole_mass_mₑ": 24, "hole_masses_by_direction_mₑ": {"along c": 8.3, "along b": "over 50", "normal to the bc plane": "over 50"}, "hole_density_of_states_mass_mₑ": 12, "effective_density_of_valence_states_at_300_K_per_cm3": 1.1e+21, "valence_top_at": "zone-boundary point k = (0.5, 0.5, 0)", "distance_to_the_next_valence_band_eV": 0.0}, "ground_state": {"method": "r²SCAN+rVV10", "program": "dft", "energy_above_hull_meV_per_atom": 247, "magnetic_order": "none"}, "notes_on_the_results": {"notes": ["The valence band comes within 0.02 eV of its top at Γ too.", "Holes, whose edge lies at the zone-boundary point k = (0.5, 0.5, 0): 8.35 mₑ along c, 230 along b and over 1400 normal to the bc plane, with a harmonic mean of 24.0. Their band comes within 0.02 eV of that edge at Γ, where the gap counts as direct. Their density-of-states mass, with all bands and valleys, is 12.2 mₑ. At the edge's own wavevector, the next band lies 0.16 eV lower. Among the states within 0.1 eV of the edge, that vertical distance falls to zero.", "The remaining notes are on the crystal's structure and ground state.", "Its volume ends 5% smaller than in the measured structure from which it began. The calculation leaves out thermal and zero-point expansion."], "on_the_method": {"known_error": "We have no test on crystals of molecules or on bands as narrow as its holes', whose masses depend strongly on the functional, and whose real carriers often hop as small polarons."}}, "run_times": {"this_property": ["r²SCAN+rVV10 single point with band energies, 5 runs (72 atoms, 16 k-points): from 36 s (bands at 27 k-points) to 4.1 min (bands at 320 k-points) on 16 vCPUs (Intel Xeon), summing to 12 min.", "BoltzTraP2, band interpolation and Boltzmann transport (72 atoms, 4 bands, 336 irreducible k-points): 3 s on 4 vCPUs (AMD EPYC).", "Together these used 3.1 vCPU-hours."]}}